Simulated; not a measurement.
{"step": "CH3CH2CH2C* → CH3CH2CHC* + H*", "face": "HfSi(210)", "about": "Part of a network of reactions for the thermal atomic layer deposition of HfSi on itself. The slab was cut from the crystal at rev-vdW-DF2's lattice (a = 6.878, b = 3.778, c = 5.234 Å), and is 6.0 Å thick, with its lowest 42% of atoms held and Si outermost. In rev-vdW-DF2 it had the lowest surface energy of 39 endings of 9 low-index faces that aren't polar, each in its smallest cell, at chemical potentials midway between those of the film's equilibria with its two neighbouring solids. In rev-vdW-DF2's tests of this slab with Cl, CO and an adatom, a finer k-mesh than the energies' moved an energy of adsorption by up to 0.004 eV (0.2%), a wider cell (where the site was the same) by 0.009 eV (0.5%), and more held layers by 0.07 eV (4.1%), where the percentages are of those energies' mean size.", "method": "Plane-wave PAW DFT in our DFT code. rev-vdW-DF2 made the structures and vibrations, from starts that learned potentials proposed, and r²SCAN+rVV10, optB88-vdW and RPBE are single points on those structures. optB88-vdW is close kin to rev-vdW-DF2, so their agreement shows little, and RPBE has no dispersion, so it binds large fragments too weakly. A star marks what is adsorbed. Each fragment is alone in its cell on a clean face, where a film that grows is crowded and rough. Energies are electronic, with no zero-point energy unless they say so. The slab is Hf24Si24, with its lowest 20 atoms held, in a cell of 1.07 nm² by 25 Å, with a dipole correction. Its k-mesh is 2×2 shifted for structures and 3×3 for energies, which are extrapolated from a Gaussian smearing of 0.2 eV. Each energy had a search for lower electronic states. rev-vdW-DF2's also tested for a magnet, and the other methods have spin only where it found one. Wavenumbers are with the slab held still, so by the reduced mass the stretch of a bond to one of its atoms is too low, by up to about half where that atom is much the lighter. Reactants and products are each at their lowest found, and apart, from runs that aren't among those timed here. Atoms count as bonded within 1.22 times the sum of their covalent radii plus 0.1 Å, and hollows of different stacking aren't told apart.", "search": "The learned potential PET-MAD began 18 scans and 40 guesses with the bonds half made, and refined the lowest, which it also tried at 24 other places. Another learned potential climbed from 32 copies of the lowest tops. DFT tried 4 of the lowest paths, and a lower one may exist. Moves between sites and conformers are taken to be faster than the step. One calculator jumped between all these structures, which is the likely cause of any warning on its trajectory's energy.", "known_errors": ["Against 15 barriers of small molecules on Ru, Rh, Ir and NiAl, derived from measurements (three are those of functionals that match molecular beams, one of them RPBE), the mean absolute error was 0.41 eV (46% of the mean size) in rev-vdW-DF2, 0.50 (55%) in r²SCAN+rVV10, 0.35 (39%) in optB88-vdW and 0.16 (18%) in RPBE. On average rev-vdW-DF2 put the 7 from the gas 0.56 eV (77%) too low, the 5 splittings on the surface 0.29 eV (31%) too low and the 3 recombinations 0.28 eV (22%) too high. In rev-vdW-DF2, 29 differences between them of over 0.2 eV (0.87 on average) were 58% off, and 86% had the right sign. So rev-vdW-DF2 missed our pass mark (0.2 eV and 25%, with differences under 50% off and 85% right in sign). RPBE met it. Trends between faces are barely tested. No measured case had a halogen, a precursor or a large ligand, or was on Mo or a silicide.", "A random 162 steps were searched again on PET-MAD alone, about three times as hard and from another seed. In rev-vdW-DF2 its top was over 0.1 eV lower (about 14% of a typical barrier) in 24, and that much higher in 11. Only 10 of the lower ones were converged saddles that lead to the products, and those were at most 0.5 eV lower.", "As a test of the program alone, VASP made r²SCAN+rVV10 single points on the same structures for 1099 steps of smaller fragments without spin. Its barriers differed from our DFT code's by a mean 0.004 eV (0.6% of their mean size), and by at most 0.03."], "outcome": "The top is a saddle that was converged on DFT's forces, with a negative curvature along its mode. DFT relaxations from its two sides gave the structures before and after it. Those could stop at 0.05 eV/Å, so either may be a shelf and no true minimum.", "top_above_the_reactants_eV": {"rev-vdW-DF2": 0.54, "r²SCAN+rVV10": 0.6, "optB88-vdW": 0.59, "RPBE": 0.62, "range": "0.08 eV, 14% of their mean size (0.06 eV without RPBE)"}, "reaction_energy_eV": {"rev-vdW-DF2": 0.15, "r²SCAN+rVV10": 0.19, "optB88-vdW": 0.15, "RPBE": 0.32, "range": "0.17 eV, 84% of their mean size (0.04 eV without RPBE)", "signs": "agree"}, "rates": {"about": "By transition-state theory, at kT/h over the highest in free energy of the top and the two sides, with no tunnelling, diffusion or count of equivalent paths. Where two fragments meet, a constant is per site, and is to be multiplied by both coverages. The adsorbate's atoms vibrate harmonically on a rigid slab, with imaginary modes and those under 50 cm⁻¹ raised to that, which understates the entropy of what is loosely bound.", "°C": [200, 300, 400], "forward": {"rev-vdW-DF2_zero_point_change_to_the_top_eV": -0.15, "rev-vdW-DF2_prefactor_over_the_top_at_300_°C_per_s": "5.5e+12", "log10_rate_constant_per_s": {"rev-vdW-DF2": [8.4, 9.2, 9.8], "r²SCAN+rVV10": [7.8, 8.8, 9.4], "optB88-vdW": [7.9, 8.8, 9.5], "RPBE": [7.6, 8.5, 9.2], "range": [0.8, 0.7, 0.6], "range_without_RPBE": [0.6, 0.4, 0.4]}}, "backward": {"rev-vdW-DF2_zero_point_change_to_the_top_eV": 0.0, "rev-vdW-DF2_prefactor_over_the_top_at_300_°C_per_s": "9.0e+12", "log10_rate_constant_per_s": {"rev-vdW-DF2": [8.8, 9.5, 10.0], "r²SCAN+rVV10": [8.6, 9.4, 9.9], "optB88-vdW": [8.3, 9.1, 9.7], "RPBE": [9.7, 10.3, 10.7], "range": [1.4, 1.2, 1.0], "range_without_RPBE": [0.5, 0.4, 0.3]}}}, "in_rev-vdW-DF2": {"apart": {"CH3CH2CH2C*": "C to 2 Hf and 1 Si; C to 1 Hf; H to 1 Hf", "CH3CH2CHC*": "C to 2 Hf and 1 Si; C to 1 Hf", "H*": "H to 2 Hf"}, "along_the_path": {"before": {"eV_against_the_top_on_the_structures_mesh": -0.54, "parting_C2–H4_Å": 1.15, "bonded": "C to 2 Hf and 1 Si; C to 1 Hf; H to 1 Hf"}, "top": {"eV_against_the_top_on_the_structures_mesh": 0.0, "parting_C2–H4_Å": 1.67, "bonded": "C to 2 Hf and 1 Si; C to 1 Hf; H to 1 Hf"}, "after": {"eV_against_the_top_on_the_structures_mesh": -0.34, "parting_C2–H4_Å": 2.56, "bonded": "C to 2 Hf and 1 Si; C to 1 Hf; H to 2 Hf"}}, "at_the_top": {"bonds_to_the_slab_Å": {"C1–Si(s)": [1.91], "C1–Hf(s)": [2.19, 2.33], "C2–Hf(s)": [2.61], "H4–Hf(s)": [1.99]}, "own_bonds_Å": {"C1–C2": 1.42, "C2–C5": 1.52, "C5–C8": 1.53}, "bader_charge_e": -1.66, "bader_charges_e": {"C1": -1.35, "C2": -0.09, "C5": 0.06, "C8": 0.03}, "work_function_eV": {"clean": 4.4, "with_it": 4.08}, "d_band_centre_of_the_bonded_atoms_when_clean_eV": 1.42, "largest_move_of_a_slab_atom_Å": 0.19, "wavenumbers_cm-1": "941i 55 66 112 187 225 278 363 428 520 560 620 782 876 988 1002 1052 1088 1217 1229 1277 1335 1357 1406 1423 1442 1450 2918 2926 2941 2958 3008 3017", "structure_Å": "C1 0.00 0.00 0.87; C2 0.96 -0.59 1.75; H3 1.67 0.10 2.24; H4 2.29 -0.98 0.83; C5 0.61 -1.77 2.63; H6 1.51 -2.38 2.81; H7 -0.12 -2.41 2.12; C8 0.04 -1.30 3.98; H9 -0.21 -2.15 4.62; H10 -0.87 -0.70 3.82; H11 0.77 -0.67 4.51; Hf(s) 1.13 -1.20 -0.78; Hf(s) -1.82 0.15 -0.34; Si(s) 0.46 1.64 0.02"}}, "run_times": ["a search for a fragment's poses with the learned potential PET-MAD (59 atoms): 570 s on 16 vCPUs (Intel Xeon).", "a search for a step's saddles with the learned potential PET-MAD (59 atoms): 346 s on 16 vCPUs (AMD EPYC).", "rev-vdW-DF2 search for a saddle and its ends in our DFT code, with the learned potential PET-MAD choosing the steps, 2 runs (59 atoms): 324 to 740 s each on 16 vCPUs (AMD EPYC).", "rev-vdW-DF2 relaxation of a slab in our DFT code (48 atoms): 69 s on 16 vCPUs (Intel Xeon).", "rev-vdW-DF2 single point on a slab in our DFT code, with a search for lower electronic states, 3 runs (48 to 59 atoms): 46 to 451 s each on 16 vCPUs (AMD EPYC, Intel Xeon).", "r²SCAN+rVV10 single point on a slab in our DFT code, with a search for lower electronic states, 2 runs (48 to 59 atoms): 94 to 358 s each on 16 vCPUs (AMD EPYC, Intel Xeon).", "optB88-vdW single point on a slab in our DFT code, with a search for lower electronic states, 2 runs (48 to 59 atoms): 54 to 55 s each on 16 vCPUs (Intel Xeon).", "RPBE single point on a slab in our DFT code, with a search for lower electronic states, 2 runs (48 to 59 atoms): 33 to 48 s each on 16 vCPUs (AMD EPYC, Intel Xeon).", "searches for saddles and their ends with a learned potential, and not DFT (59 atoms): 21 s on one shared H100.", "rev-vdW-DF2 force constants of an adsorbate by finite differences in our DFT code, 2 runs (59 atoms): 514 to 1,299 s each on 16 vCPUs (Intel Xeon)."]}